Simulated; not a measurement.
{"formula": "LaIn0.5Sc0.5O3", "space_group": "Pnma", "property": "random alloy", "of": {"alloy": "LaIn1-xScxO3", "x": 0.5}, "method": {"name": "r²SCAN on a special quasirandom cell of 120 atoms, at 0 K and without the entropy of mixing; the gap is HSE06's without spin–orbit coupling, self-consistent on one k-point, plus what a dense mesh adds in the end members, and with degenerate band edges averaged", "program": "The DFT code, and icet 4.0 for the arrangement", "known_error": "In our tests on seven alloys with a gap and no moments, whose interaction parameters were between 0 and 0.25 eV, those lay 0.03 eV from measured or fitted values on average, usually above."}, "notes": ["The distances are means over each shared site's 6 nearest atoms."], "structure": {"cell": {"a": 5.873, "b": 8.174, "c": 5.707}, "sites": [["La", "4c", 0.0488, 0.25, 0.4869], [{"In": 0.5, "Sc": 0.5}, "4a", 0, 0, 0], ["O", "4c", 0.4615, 0.25, 0.6054], ["O", "8d", 0.2012, 0.556, 0.7002]], "relaxed_in": "r²SCAN", "starting_structure": "one between the relaxed LaInO3 and LaScO3, both begun in the structure of LaInO3, which is a measured one from the Crystallography Open Database"}, "values": {"band_gap_eV": null, "end_members_gaps_in_this_structure_eV": {"LaInO3": 4.31, "LaScO3": 5.85}, "mixing_energy_meV_per_atom": 1.1, "interaction_parameter_eV_per_shared_site": 0.021, "formation_energy_eV_per_atom": -3.314, "density_g_per_cm3": 6.47, "volume_Å3_per_atom": 13.7, "volume_above_vegards_law_percent": 0.0, "mean_nearest_neighbour_distances_Å": {"In–O": 2.16, "Sc–O": 2.11}}, "ground_state": {"method": "r²SCAN", "program": "dft", "energy_above_hull_meV_per_atom": 1}, "notes_on_the_results": {"notes": ["Its gap in HSE06 has no value. Taken as they stand, this cell's levels give 5.58 eV, but that is 0.5 eV above the line between the end members' gaps, and so small a cell probably lacks the clusters that would narrow it.", "The structure is the supercell's average, in LaInO3's symmetry, and the atoms lie up to 0.07 Å from its sites. A learned potential took the relaxation's first steps, and DFT finished it.", "The formation energy is relative to double hcp La, tetragonal In, hcp Sc (ferromagnetic in r²SCAN, unlike the real metal; the moments lower that metal by about 40 meV per Sc atom) and O₂ molecules."]}, "run_times": {"this_property": ["r²SCAN single point (20 atoms, 36 k-points, spin-polarised): 3 s on one H100 GPU.", "r²SCAN single point (20 atoms, 150 k-points): 24 s on 4 vCPUs (Intel Xeon 6975P-C).", "r²SCAN relaxation (20 atoms, 36 k-points, 6 steps): 4 s on one H100 GPU.", "r²SCAN single point with band energies, 2 runs (20 atoms, 36 k-points): 9 s (bands at 4 k-points) and 50 s (bands at 72 k-points) on 4 vCPUs (Intel Xeon).", "The learned potential PET-MAD, first guess at the structure, which DFT may not use (20 atoms): 13 s on 4 vCPUs (Intel Xeon).", "r²SCAN single point, 5 runs (20 atoms): from 12 s (36 k-points, spin-polarised) to 50 s (150 k-points) on 4 vCPUs, summing to 2.0 min.", "r²SCAN relaxation, 3 runs (20 atoms): from 8 s (24 k-points, 2 steps) to 12 s (24 k-points, 6 steps) on 4 vCPUs (AMD EPYC), summing to 32 s.", "r²SCAN relaxation (120 atoms, 2×2×2 k-mesh, 4 steps): 67 s on 16 vCPUs (AMD EPYC).", "r²SCAN single point with band energies, 2 runs: 11 s (20 atoms, 36 k-points, bands at 72 k-points) and 42 s (120 atoms, 1 k-point, bands at 8 k-points) on 16 vCPUs.", "r²SCAN single point with band energies, 4 runs (20 atoms): from 10 s (6 k-points, bands at 5 k-points) to 24 s (36 k-points, bands at 15 k-points) on 4 vCPUs (Intel Xeon), summing to 73 s.", "The learned potential PET-MAD, relaxations of the shaken end members, with the choice of their supercell (120 atoms): 44 s on 4 vCPUs (Intel Xeon).", "HSE06 single point with band energies, 4 runs (20 atoms, bands at 5 k-points): from 20 s (24 k-points) to 49 s (6 k-points) on 16 vCPUs (Intel Xeon), summing to 2.0 min.", "icet and the learned potential PET-MAD, search for a special quasirandom structure, and its relaxation to start DFT from (120 atoms): 31 s on 4 vCPUs (AMD EPYC).", "r²SCAN+SOC single point with band energies (20 atoms, 6 k-points, bands at 5 k-points): 7 s on 16 vCPUs (Intel Xeon).", "r²SCAN+SOC single point with band energies (20 atoms, 6 k-points, bands at 5 k-points): 26 s on 4 vCPUs (Intel Xeon).", "HSE06 single point with unfolded bands (120 atoms, 1 k-point, bands at 5 k-points): 54 min on 16 vCPUs (Intel Xeon).", "Together these used 16 vCPU-hours and 6 s of an H100.", "Its runs, timed or not, include those on its pure end members."]}}